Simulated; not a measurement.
{"formula": "Rb2AuVS4", "space_group": "Fddd", "property": "relaxed structure and formation energy", "method": {"name": "r²SCAN+rVV10", "program": "dft"}, "notes": ["A learned potential took the relaxation's first steps, and DFT finished it. No distortion of lower symmetry was looked for, except any that an order of spins or orbitals brings, so the crystal may be unstable against one.", "The values with spin–orbit coupling rest on a further run, with no atom moved. All the others leave it out.", "The hull is built from a list of measured and predicted phases of these elements, in the same method. Most of those were relaxed by a learned potential and then loosely by DFT, which in a few left the potential's cell as it was.", "In our tests the cohesive energies of 22 transition metals missed by 0.4 eV per atom on average, and a compound carries its elements' errors in proportion.", "The formation energy is relative to bcc Rb, fcc Au, bcc V and orthorhombic S₈.", "Our list of phases has no other structure of this formula, so none was compared."], "caution": "Some of these results are doubtful; see the notes after them.", "structure": {"origin_choice": 2, "cell": {"a": 5.641, "b": 13.249, "c": 23.095}, "sites": [["Rb", "16g", 0.125, 0.125, 0.3023], ["Au", "8a", 0.125, 0.125, 0.125], ["V", "8b", 0.125, 0.125, 0.625], ["S", "32h", 0.085, 0.2764, 0.8193]], "relaxed_in": "r²SCAN+rVV10", "before_relaxation": {"source": "a calculated one from the Alexandria database", "space_group": "Fddd", "origin_choice": 2, "cell": {"a": 5.697, "b": 13.724, "c": 23.779}, "sites": [["Rb", "16g", 0.125, 0.125, 0.3027], ["Au", "8a", 0.125, 0.125, 0.125], ["V", "8b", 0.125, 0.125, 0.625], ["S", "32h", 0.0832, 0.279, 0.8203]]}}, "values": {"formation_energy_eV_per_atom": -1.058, "energy_above_hull_meV_per_atom": 35, "cohesive_energy_eV_per_atom": 3.9, "band_gap_eV": 1.09, "gap_is_direct": false, "least_direct_gap_eV": 1.27, "density_g_per_cm3": 4.21, "volume_Å3_per_atom": 26.97, "magnetic_order": "none", "formation_energy_with_spin_orbit_eV_per_atom": -1.06, "band_gap_with_spin_orbit_eV": 1.08, "least_direct_gap_with_spin_orbit_eV": 1.26, "dimensions_of_bonding": 3, "is_polar": false, "nearest_neighbours_Å": {"V–S": 2.18, "Au–S": 2.46, "Rb–S": 3.3}, "neighbours": {"Rb": "8 S at 3.30 to 3.67 Å", "Au": "4 S at 2.46 Å and 2 V at 2.82 Å [AuS₄ tetrahedron, angles 97 to 117°]", "V": "4 S at 2.18 Å and 2 Au at 2.82 Å [VS₄ tetrahedron, angles 106 to 114°]", "S": "1 V at 2.18 Å, 1 Au at 2.46 Å (V–S–Au 75°) and 4 Rb at 3.30 to 3.67 Å"}, "shortest_distances_of_other_pairs_Å": {"Rb–Au": 3.97, "Rb–V": 3.97}, "lowest_mixture_of_other_formulas": [{"formula": "Rb3VS4", "space_group": "Pnma", "share_of_atoms": 0.667, "formation_energy_eV_per_atom": -1.405, "structure_is_from": "the Materials Project"}, {"formula": "AuS", "space_group": "C2/m", "share_of_atoms": 0.167, "formation_energy_eV_per_atom": -0.089, "structure_is_from": "our own calculations"}, {"formula": "AuVS2", "space_group": "P6_3/mmc", "share_of_atoms": 0.167, "formation_energy_eV_per_atom": -0.844}], "energy_above_that_mixture_meV_per_atom": 35}, "notes_on_the_results": {"notes": ["Through its 4 S, Au shares edges with 2 V. Through its 4 S, V shares edges with 2 Au. That count leaves out Rb.", "No moments survive from a start with parallel spins.", "The band gap is indirect, from a point near k = (0.53, 0.11, 0) to Γ. The least direct gap lies at a point near k = (0.5, 0.03, 0). Here k is in the reciprocal axes of the conventional cell.", "At its size, the gap in r²SCAN+rVV10 is typically 20 to 40% too narrow, by our tests, and can be under half the real one."], "on_the_method": {"known_error": "On compounds with a large volume per atom in our tests, it missed measured formation enthalpies by 0.06 eV per atom and volumes by 1.7% on average. Its competing phases and elements may have used any of our builds. Put on one zero, their energies agreed within 0.13 meV per atom in nine of ten, but about one magnetic run in fifty ended in another state."}}, "run_times": {"relaxation_and_ground_state": ["The learned potential PET-OMat, first guess at the structure, which DFT may not use (16 atoms): 8 s on 4 vCPUs (AMD EPYC).", "r²SCAN+rVV10 single point, 2 runs (16 atoms, 20 k-points): 16 s and 30 s (spin-polarised) on 4 vCPUs (Intel Xeon).", "r²SCAN+rVV10 single point (16 atoms, 120 k-points): 9 s on 16 vCPUs (Intel Xeon).", "r²SCAN+rVV10 relaxation (16 atoms, 20 k-points, 6 steps): 6 s on 16 vCPUs (AMD EPYC).", "r²SCAN+rVV10 single point with band energies (16 atoms, 20 k-points, bands at 42 k-points): 11 s on 16 vCPUs (Intel Xeon).", "r²SCAN+rVV10 single point with band energies, 2 runs (16 atoms, 20 k-points): 22 s (bands at 16 k-points) and 24 s (bands at 15 k-points) on 4 vCPUs (Intel Xeon).", "r²SCAN+rVV10+SOC single point with band energies (16 atoms, 20 k-points, bands at 11 k-points): 20 s on 16 vCPUs (Intel Xeon).", "Together these used 19 vCPU-minutes."]}}